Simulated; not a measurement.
{"formula": "Ca2LaSn", "space_group": "P4/mmm", "property": "electric field gradients and quadrupole couplings", "method": {"name": "r²SCAN", "program": "dft", "known_error": "These runs use the DFT code's usual PAW data, as the ground state did."}, "notes": ["The gradients are for atoms at rest. Vzz is the tensor's principal value of largest size. A coupling is the size of eQVzz/h, for the isotope's tabulated quadrupole moment Q (Stone, IAEA, INDC(NDS)-0833, 2021).", "Spin–orbit coupling is left out, which can move the gradients at and beside Sn. In our tests it moved some heavy elements' by next to nothing, and Bi's in Bi₂Se₃ by over half.", "The gradients are those of the magnetic state, whose order, uneven filling of the orbitals or slight distortion can give a site a gradient or an asymmetry that the structure's symmetry forbids. Where it makes a site's atoms differ, the largest is given. An NQR line leaves out the hyperfine field of that order, which would split it."], "caution": "Some of these results are doubtful; see the notes after them.", "structure": {"cell": {"a": 4.982, "c": 5.23}, "sites": [["Ca", "2e", 0, 0.5, 0.5], ["La", "1a", 0, 0, 0], ["Sn", "1c", 0.5, 0.5, 0]], "relaxed_in": "r²SCAN", "starting_structure": "a calculated one from the Alexandria database"}, "values": {"sites": {"Ca": {"Vzz_1e21_V_per_m2": 0.68, "asymmetry": 0.36, "isotope": "43Ca", "quadrupole_coupling_size_MHz": 0.674, "highest_NQR_line_MHz": 0.143}, "La": {"Vzz_1e21_V_per_m2": 8.17, "asymmetry": 0.0, "Vzz_axis": "along c", "isotope": "139La", "quadrupole_coupling_size_MHz": 40.7, "highest_NQR_line_MHz": 8.72}, "Sn": {"Vzz_1e21_V_per_m2": 8.79, "asymmetry": 0.0}}}, "ground_state": {"method": "r²SCAN", "program": "dft", "energy_above_hull_meV_per_atom": 94, "magnetic_order": "antiferromagnetic"}, "notes_on_the_results": {"notes": ["At Ca and Sn, a coarser mesh of k-points may change the gradient by up to a quarter, or by 0.04 × 10²¹ V/m² where it is small.", "The remaining notes are on the crystal's structure and ground state.", "Only some starts reach its moments, and DFT often gives such a metal moments that the real one lacks, so this one's may not be real."]}, "run_times": {"this_property": ["r²SCAN single point with electric field gradients (8 atoms, 1,600 k-points, spin-polarised): 3.7 min on 4 vCPUs (Intel Xeon).", "r²SCAN single point with electric field gradients on a coarser k-mesh as a check (8 atoms, 9×9×9 k-mesh, spin-polarised): 77 s on 4 vCPUs (Intel Xeon).", "Together these used 20 vCPU-minutes."]}}